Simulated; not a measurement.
{"formula": "Li2CeVO4", "space_group": "I-4m2", "property": "band gap", "method": {"name": "HSE06, without phonons or spin–orbit coupling", "program": "dft", "known_error": "In our tests on seven magnetic oxides of Ti or V, HSE06's gap was 0.9 to 2.2 eV wider than the measured one."}, "notes": ["Whether the gap is direct is judged in the zone of the magnetic cell, which is twice as large as the crystal's primitive cell and folds its bands.", "HSE06 can hold up moments and open a false gap in a compound that is really a metal, as many with one d electron or a mixed valence are.", "The remaining notes are on the crystal's structure and ground state.", "r²SCAN+U can choose the wrong magnetic order, or give one to a crystal that really has none."], "structure": {"cell": {"a": 4.443, "c": 8.944}, "sites": [["Li", "2a", 0, 0, 0], ["Li", "2c", 0, 0.5, 0.25], ["Ce", "2b", 0, 0, 0.5], ["V", "2d", 0, 0.5, 0.75], ["O", "4e", 0, 0, 0.2467], ["O", "4f", 0, 0.5, 0.5148]], "relaxed_in": "r²SCAN+U (U = 1 eV on Ce and 1 eV on V)", "starting_structure": "a calculated one from the Alexandria database"}, "values": {"band_gap_eV": 2.07, "gap_type": "indirect", "least_direct_gap_eV": 2.1, "sizes_of_the_largest_moments_within_atomic_spheres_μB": {"V": 2.08}}, "ground_state": {"method": "r²SCAN+U", "program": "dft", "energy_above_hull_meV_per_atom": 126, "band_gap_eV": 1.02, "magnetic_order": "antiferromagnetic"}, "run_times": {"this_property": ["HSE06 single point with band energies (16 atoms, 48 k-points, bands at 4 k-points, spin-polarised): 2.8 min on 16 vCPUs (Intel Xeon)."]}}